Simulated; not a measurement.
{"step": "Al(CH3CH(CH2)CH3)Cl* → AlCl* + CH3CH(CH2)CH3*", "abbreviations": {"CH3CH(CH2)CH3": "isobutyl, C4H9"}, "face": "Al₃Ti(110)", "about": "Part of a network of reactions for the thermal atomic layer deposition of Al3Ti on itself. The slab was cut from the crystal at rev-vdW-DF2's lattice (a = 3.833, c = 8.610 Å), and is 8.1 Å thick, with its lowest 57% of atoms held and Al outermost. In rev-vdW-DF2 it had the lowest surface energy of 23 endings of 9 low-index faces that aren't polar, each in its smallest cell, at chemical potentials midway between those of the film's equilibria with its two neighbouring solids. In rev-vdW-DF2's tests of this slab with Cl, CO and an adatom, a finer k-mesh than the energies' moved an energy of adsorption by up to 0.03 eV (1.9%), a wider cell (where the site was the same) by 0.007 eV (0.5%), and more held layers by 0.07 eV (4.5%), where the percentages are of those energies' mean size.", "method": "Plane-wave PAW DFT in our DFT code. rev-vdW-DF2 made the structures and vibrations, from starts that learned potentials proposed, and r²SCAN+rVV10, optB88-vdW and RPBE are single points on those structures. optB88-vdW is close kin to rev-vdW-DF2, so their agreement shows little, and RPBE has no dispersion, so it binds large fragments too weakly. A star marks what is adsorbed. Each fragment is alone in its cell on a clean face, where a film that grows is crowded and rough. Energies are electronic, with no zero-point energy unless they say so. The slab is Al66Ti18, with its lowest 48 atoms held, in a cell of 1.40 nm² by 27.5 Å, with a dipole correction. Its k-mesh is 2×2 shifted for structures and 3×3 shifted for energies, which are extrapolated from a Gaussian smearing of 0.2 eV. Each energy had a search for lower electronic states. rev-vdW-DF2's also tested for a magnet, and the other methods have spin only where it found one. Wavenumbers are with the slab held still, so by the reduced mass the stretch of a bond to one of its atoms is too low, by up to about half where that atom is much the lighter. Reactants and products are each at their lowest found, and apart, from runs that aren't among those timed here. Atoms count as bonded within 1.22 times the sum of their covalent radii plus 0.1 Å, and hollows of different stacking aren't told apart.", "search": "The learned potential PET-MAD began 18 scans and 40 guesses with the bonds half made, and refined the lowest, which it also tried at 24 other places. Another learned potential climbed from 32 copies of the lowest tops. DFT tried 5 of the lowest paths, and a lower one may exist. Moves between sites and conformers are taken to be faster than the step. One calculator jumped between all these structures, which is the likely cause of any warning on its trajectory's energy.", "known_errors": ["Against 15 barriers of small molecules on Ru, Rh, Ir and NiAl, derived from measurements (three are those of functionals that match molecular beams, one of them RPBE), the mean absolute error was 0.41 eV (46% of the mean size) in rev-vdW-DF2, 0.50 (55%) in r²SCAN+rVV10, 0.35 (39%) in optB88-vdW and 0.16 (18%) in RPBE. On average rev-vdW-DF2 put the 7 from the gas 0.56 eV (77%) too low, the 5 splittings on the surface 0.29 eV (31%) too low and the 3 recombinations 0.28 eV (22%) too high. In rev-vdW-DF2, 29 differences between them of over 0.2 eV (0.87 on average) were 58% off, and 86% had the right sign. So rev-vdW-DF2 missed our pass mark (0.2 eV and 25%, with differences under 50% off and 85% right in sign). RPBE met it. Trends between faces are barely tested. No measured case had a halogen, a precursor or a large ligand, or was on Mo or a silicide.", "In all 26 whole reactions that were checked against tabulated enthalpies (of metal halides, carbonyls and RuO₄), all four methods put the way from the gaseous precursor to the film too far uphill, by a mean 1.6 to 1.9 eV a molecule (47% to 57% of the mean size). Their spread doesn't show this error, and how it's shared among the steps is unknown.", "A random 162 steps were searched again on PET-MAD alone, about three times as hard and from another seed. In rev-vdW-DF2 its top was over 0.1 eV lower (about 14% of a typical barrier) in 24, and that much higher in 11. Only 10 of the lower ones were converged saddles that lead to the products, and those were at most 0.5 eV lower.", "As a test of the program alone, VASP made r²SCAN+rVV10 single points on the same structures for 1099 steps of smaller fragments without spin. Its barriers differed from our DFT code's by a mean 0.004 eV (0.6% of their mean size), and by at most 0.03."], "outcome": "The top is a saddle that was converged on DFT's forces, with a negative curvature along its mode. DFT relaxations from its two sides gave the structures before and after it. Those could stop at 0.05 eV/Å, so either may be a shelf and no true minimum.", "top_above_the_reactants_eV": {"rev-vdW-DF2": 0.4, "r²SCAN+rVV10": 0.39, "optB88-vdW": 0.42, "RPBE": 0.47, "range": "0.08 eV, 19% of their mean size (0.03 eV without RPBE)"}, "reaction_energy_eV": {"rev-vdW-DF2": 0.49, "r²SCAN+rVV10": 0.53, "optB88-vdW": 0.48, "RPBE": 0.38, "range": "0.15 eV, 32% of their mean size (0.05 eV without RPBE)", "signs": "agree"}, "rates": {"about": "By transition-state theory, at kT/h over the highest in free energy of the top and the two sides, with no tunnelling, diffusion or count of equivalent paths. Where two fragments meet, a constant is per site, and is to be multiplied by both coverages. The adsorbate's atoms vibrate harmonically on a rigid slab, with imaginary modes and those under 50 cm⁻¹ raised to that, which understates the entropy of what is loosely bound.", "°C": [200, 300, 400], "forward": {"rev-vdW-DF2_zero_point_change_to_the_top_eV": -0.01, "rev-vdW-DF2_prefactor_over_the_top_at_300_°C_per_s": "2.0e+12", "log10_rate_constant_per_s": {"rev-vdW-DF2": [8.1, 8.9, 9.4], "r²SCAN+rVV10": [7.9, 9.0, 9.5], "optB88-vdW": [8.0, 8.8, 9.3], "RPBE": [7.5, 8.3, 8.9], "range": [0.6, 0.7, 0.6], "range_without_RPBE": [0.2, 0.2, 0.2]}}, "backward": {"rev-vdW-DF2_zero_point_change_to_the_top_eV": 0.0, "rev-vdW-DF2_prefactor_over_the_top_at_300_°C_per_s": "6.7e+11", "log10_rate_constant_per_s": {"rev-vdW-DF2": [12.7, 12.6, 12.5], "r²SCAN+rVV10": [13.0, 13.1, 12.9], "optB88-vdW": [12.5, 12.4, 12.3], "RPBE": [11.0, 11.1, 11.2], "range": [2.0, 2.0, 1.7], "range_without_RPBE": [0.5, 0.7, 0.6]}}}, "in_rev-vdW-DF2": {"apart": {"Al(CH3CH(CH2)CH3)Cl*": "Al to 4 Al and 1 Ti; Cl to 1 Al", "AlCl*": "Al to 4 Al and 1 Ti", "CH3CH(CH2)CH3*": "C to 1 Al"}, "along_the_path": {"before": {"eV_against_the_top_on_the_structures_mesh": -0.38, "parting_Al1–C2_Å": 1.99, "bonded": "Al to 4 Al and 1 Ti; Cl to 1 Al"}, "top": {"eV_against_the_top_on_the_structures_mesh": 0.0, "parting_Al1–C2_Å": 2.56, "bonded": "Al to 4 Al and 1 Ti; C to 1 Al"}, "after": {"eV_against_the_top_on_the_structures_mesh": -0.05, "parting_Al1–C2_Å": 3.34, "bonded": "Al to 4 Al and 1 Ti; C to 1 Al"}}, "at_the_top": {"bonds_to_the_slab_Å": {"Al1–Ti(s)": [2.57], "Al1–Al(s)": [2.69, 2.83, 2.99, 3.07], "C2–Al(s)": [2.1]}, "own_bonds_Å": {"C2–C5": 1.54, "C5–C7": 1.53, "C5–C11": 1.53, "Al1–Cl15": 2.16}, "bader_charge_e": -0.87, "bader_charges_e": {"Al1": 0.74, "C2": -0.76, "C5": 0.08, "C7": 0.03, "C11": 0.0, "Cl15": -0.82}, "work_function_eV": {"clean": 4.3, "with_it": 4.34}, "d_band_centre_of_the_bonded_atoms_when_clean_eV": 1.23, "largest_move_of_a_slab_atom_Å": 0.24, "wavenumbers_cm-1": "42i 38 49 63 79 87 138 141 175 191 237 240 291 367 388 485 504 564 797 896 926 937 976 1044 1145 1152 1183 1286 1290 1344 1362 1373 1427 1437 1448 1450 2775 2864 2888 2901 2929 2971 2992 2999 3003", "structure_Å": "Al1 0.00 0.00 1.29; C2 1.25 -1.99 2.31; H3 1.00 -3.07 2.34; H4 0.44 -1.56 2.94; C5 2.59 -1.75 3.04; H6 3.39 -2.22 2.43; C7 2.61 -2.43 4.41; H8 3.58 -2.28 4.91; H9 1.83 -2.00 5.06; H10 2.43 -3.51 4.32; C11 2.92 -0.26 3.16; H12 3.91 -0.10 3.60; H13 2.18 0.25 3.79; H14 2.92 0.23 2.17; Cl15 -0.78 0.76 3.15; Ti(s) -0.08 0.18 -1.28; Al(s) -1.48 -2.00 -0.06; Al(s) 1.31 2.34 -0.02; Al(s) 1.36 -2.05 0.21; Al(s) -1.46 2.35 -0.04"}}, "notes": ["In rev-vdW-DF2, r²SCAN+rVV10, optB88-vdW the top lies below the reactants or the products, so the barrier is only the rise to the higher of those."], "run_times": ["a search for a fragment's poses with the learned potential PET-MAD (99 atoms): 814 s on 16 vCPUs (AMD EPYC).", "a search for a step's saddles with the learned potential PET-MAD (99 atoms): 1,617 s on 16 vCPUs (Intel Xeon).", "rev-vdW-DF2 search for a saddle and its ends in our DFT code, with the learned potential PET-MAD choosing the steps, 2 runs (99 atoms): 427 to 751 s each on 16 vCPUs (AMD EPYC).", "rev-vdW-DF2 relaxation of a slab in our DFT code (84 atoms): 22 s on 16 vCPUs (AMD EPYC).", "rev-vdW-DF2 single point on a slab in our DFT code, with a search for lower electronic states, 3 runs (84 to 99 atoms): 15 to 579 s each on 16 vCPUs (AMD EPYC, Intel Xeon).", "r²SCAN+rVV10 single point on a slab in our DFT code, with a search for lower electronic states, 2 runs (84 to 99 atoms): 85 to 99 s each on 16 vCPUs (AMD EPYC).", "optB88-vdW single point on a slab in our DFT code, with a search for lower electronic states, 2 runs (84 to 99 atoms): 29 to 39 s each on 16 vCPUs (AMD EPYC).", "RPBE single point on a slab in our DFT code, with a search for lower electronic states, 2 runs (84 to 99 atoms): 21 to 83 s each on 16 vCPUs (AMD EPYC, Intel Xeon).", "searches for saddles and their ends with a learned potential, and not DFT (99 atoms): 65 s on one shared H100.", "rev-vdW-DF2 force constants of an adsorbate by finite differences in our DFT code, 3 runs (99 atoms): 432 to 517 s each on 16 vCPUs (AMD EPYC)."]}